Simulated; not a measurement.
{"material": "amorphous Nb₅₃Si₂₄Ti₂₃ oxide", "family": "optical oxide films and glasses", "design": {"base": "Nb", "second": "Ti", "second_percent": 23, "third": "Si", "third_percent": 24, "fourth": null, "fourth_percent": 0}, "nominal_atomic_percent": {"Nb": 16.23, "O": 69.37, "Si": 7.35, "Ti": 7.04}, "method": "The learned potential PET-MAD-S 1.6 cooled 6 melts of about 98 atoms (starting temperature 3200 to 3700 K) at 69 to 81 K/ps, with its pressure corrected to DFT's, to 45% of their starting temperature, and then to 300 K in a few ps. r²SCAN+rVV10 then relaxed each glass's atoms and volume at 0 K. Springs kept the hot anions from pairing. So fast a quench leaves more disorder than a real glass has, and the composition may really crystallise or unmix. VASP then calculated the cells in r²SCAN+rVV10 at one k-point, without spin. A cell counts as relaxed if no force is over 0.15 eV/Å. A learned potential proposes how the ions follow a strain or a field, and directions in which it slides are pinned. That can leave one cell's modulus a fifth too high. The moduli are Voigt's averages, an upper bound. Neighbours are counted within 1.32 times the cation's usual distance to its three nearest anions, and their means are over the cations. The mean bond length averages each kind of bond's median. The formation energy is from the elements' crystals and molecules, whose runs had their own cutoff and k-meshes, with no correction. The electrons' responses are plain r²SCAN's. The spectrum is of independent electrons on a finer mesh, with the empty bands raised by HSE06's shift. Tauc's line is fitted where α is 30,000 to 200,000 per cm, and no gap is given where it ends well below the cells' lowest transitions. The index is at 633 nm, from ε∞ in a finite field, with that spectrum's dispersion.", "check_against_measurements": {"summary": "Against measurements on dense films and bulk glasses of oxides and oxynitrides, this method's mean error, and its root-mean-square error in a change, were: density 1% low and 5% (45 cases); Young's modulus 18% low and 21% (29 cases); index 1% high and 3% (34 cases); dielectric constant κ 3% low and 37% (76 cases); Tauc gap 13% low and 23% (31 cases, and 1 with no value). Over amorphous materials of all sorts, they were 1% high and 2% for 50 bond lengths, and 1% high and 13% for 53 coordination numbers. No formation energy or thermal conductivity was compared.", "properties": {"density": {"bar": "met", "least_change_taken_as_resolved": "12%"}, "Young's modulus": {"bar": "missed, with an error in a change of 21% (23% among films), against a bar of 11% and 64% for predicting no change", "least_change_taken_as_resolved": "26%"}, "refractive index": {"bar": "missed, with an error in a change of 4.1% among films, against a bar of 3.5% and 19% for predicting no change", "least_change_taken_as_resolved": "7%"}, "dielectric constant κ": {"bar": "missed, with an error in a change of 37% (45% among films), against a bar of 15% and 90% for predicting no change", "least_change_taken_as_resolved": "57%"}, "Tauc gap": {"bar": "missed, with an error in a change of 23%, against a bar of 9% and 39% for predicting no change", "least_change_taken_as_resolved": "26%"}, "mean bond length": {"bar": "missed, with an error in a change of 2.7% among films, against a bar of 2% and 22% for predicting no change", "least_change_taken_as_resolved": "4%"}, "mean coordination number": {"bar": "missed, with an error in a change of 13% (15% among films), against a bar of 10% and 69% for predicting no change", "least_change_taken_as_resolved": "17%"}}}, "density_g_per_cm3": {"mean": 3.757, "standard_error": 0.072, "cells": 6}, "youngs_modulus_gpa": {"mean": 81.236, "standard_error": 6.262, "cells": 6}, "refractive_index": {"mean": 2.05, "standard_error": 0.029, "cells": 4}, "static_dielectric_constant": {"mean": 17.539, "standard_error": 1.161, "cells": 4}, "tauc_gap_ev": {"mean": 4.302, "standard_error": 0.07, "cells": 4}, "mean_coordination": {"mean": 5.077, "standard_error": 0.037, "cells": 6}, "mean_bond_length_angstrom": {"mean": 1.873, "standard_error": 0.005, "cells": 6}, "formation_energy_ev_per_atom": {"mean": -2.948, "standard_error": 0.006, "cells": 6}, "reuss_lower_bound_on_youngs_modulus_gpa": 75.926, "neighbours": {"Nb": {"O": {"number": 5.542, "median_distance_angstrom": 1.945}}, "O": {"Nb": {"number": 1.298, "median_distance_angstrom": 1.945}, "Si": {"number": 0.422, "median_distance_angstrom": 1.625}, "Ti": {"number": 0.522, "median_distance_angstrom": 1.893}}, "Si": {"O": {"number": 4.023, "median_distance_angstrom": 1.625}}, "Ti": {"O": {"number": 5.095, "median_distance_angstrom": 1.893}}}, "spectrum": {"note": "Near and below the gap it includes the defect states that so fast a quench leaves.", "photon_energy_ev": [3.3, 3.8, 4.3, 4.8, 5.3, 5.8, 6.3, 6.8, 7.3], "epsilon_2": [0.0, 0.006, 0.062, 0.901, 3.403, 4.91, 5.109, 4.602, 4.165]}, "notes_on_the_results": {"remarks": ["HSE06's highest filled and lowest empty levels at Γ, which may be a defect's, lie 3.86, 4.40, 4.35, 4.32 eV apart in the cells. It puts the six levels on each side of the gap 1.12 eV further apart, on average, than r²SCAN does.", "Tauc's line is fitted to the cells' mean r²SCAN spectrum of independent electrons, raised by that much, where α is 30,000 to 200,000 cm⁻¹. α first reaches 10,000 cm⁻¹ at 4.40 eV and 100,000 cm⁻¹ at 4.85 eV.", "The cells' own indices are 2.051, 2.016, 2.001, 2.130, and those cells' mean density is 3.755 g/cm³."]}, "run_times": ["melt and quench on the learned potential PET-MAD-S 1.6 (with VASP's single points, to correct its pressure), 6 runs (98 to 101 atoms): 3,197 to 6,183 s each on 4 vCPUs (AMD EPYC, Intel Xeon).", "r²SCAN+rVV10 relaxation in VASP, 6 runs (98 to 101 atoms): 350 to 4,234 s each on 16 vCPUs (AMD EPYC, Intel Xeon).", "r²SCAN response to a field in VASP, 4 runs (98 to 101 atoms): 1,485 to 3,990 s each on 16 vCPUs (AMD EPYC, Intel Xeon).", "r²SCAN+rVV10 force constants in VASP, 4 runs (98 to 101 atoms): 607 to 832 s each on 16 vCPUs (AMD EPYC, Intel Xeon).", "r²SCAN+rVV10 elastic constants in VASP, 6 runs (98 to 101 atoms): 972 to 1,592 s each on 16 vCPUs (AMD EPYC, Intel Xeon).", "HSE06 levels in VASP, 4 runs (98 to 101 atoms): 172 to 304 s each on 16 vCPUs (AMD EPYC, Intel Xeon).", "r²SCAN optical spectrum in VASP, 4 runs (98 to 101 atoms): 539 to 1,263 s each on 16 vCPUs (AMD EPYC, Intel Xeon).", "r²SCAN response to a field in VASP (again, by damped steps, as the Born charges had missed their sum rule) (98 atoms): 5,370 s on 16 vCPUs (AMD EPYC)."]}